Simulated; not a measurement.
{"formula": "Ba2Ti13O22", "space_group": "P2_1", "property": "relaxed structure and formation energy", "method": {"name": "r²SCAN+U (U = 1.4 eV on Ti)", "program": "dft", "known_error": "On oxides and halides with a U in our tests, it missed measured formation enthalpies by 0.03 eV per atom and volumes by 1% on average. Its competing phases and elements may have used any of our builds. Put on one zero, their energies agreed within 0.13 meV per atom in nine of ten, but about one magnetic run in fifty ended in another state."}, "notes": ["A learned potential took the relaxation's first steps, and DFT finished it. No distortion of lower symmetry was looked for, except any that an order of spins or orbitals brings, so the crystal may be unstable against one.", "The hull is built from a list of measured and predicted phases of these elements, in the same method. Most of those were relaxed by a learned potential and then loosely by DFT, which in a few left the potential's cell as it was.", "The energies of the metals with a U, and of O₂, F₂ and Cl₂, each have a shift that is fitted to measured formation enthalpies.", "A label such as Ba1 counts that element's sites, in the structure's order.", "The formation energy is relative to bcc Ba, Ti's fitted energy and O₂'s fitted energy.", "In our tests on six oxides and oxyhalides of Ti or V with one d electron, the gap in r²SCAN with a U was 0.1 to 0.7 eV too narrow in three, but about 0.8 too wide in the three whose measured gaps are only 0.1 to 0.2 eV.", "r²SCAN+U can choose the wrong magnetic order, or give one to a crystal that really has none.", "A U can give moments to a compound with one d electron that really has none, as it does the metal SrVO₃, and VO₂, whose ions really pair.", "With a U, an order of the d orbitals can distort a crystal far more than it really does."], "caution": "Some of these results are doubtful; see the notes after them.", "values": {"formation_energy_eV_per_atom": -3.216, "energy_above_hull_meV_per_atom": 0, "band_gap_eV": 0.77, "gap_is_direct": false, "least_direct_gap_eV": 0.79, "density_g_per_cm3": 4.85, "volume_Å3_per_atom": 11.57, "magnetic_order": "antiferromagnetic", "kind_of_order_is_decided_in_this_method": true, "net_moment_μB_per_formula_unit": 0.0, "dimensions_of_bonding": 3, "is_polar": true, "nearest_neighbours_Å": {"Ti–O": 1.91, "Ba–O": 2.79}, "neighbours": {"Ba1 and Ba2": "12 O at 2.79 to 3.26 Å [BaO₁₂ cuboctahedron]", "Ti1, Ti2, Ti3, Ti4, Ti5, Ti6, Ti7, Ti8, Ti9, Ti10 and Ti13": "6 O at 1.91 to 2.22 Å [TiO₆ octahedron, uneven bonds, angles 76 to 108°]", "Ti11": "6 O at 1.94 to 2.07 Å [TiO₆ octahedron, angles 82 to 93°]", "Ti12": "6 O at 1.96 to 2.10 Å [TiO₆ octahedron, angles 81 to 105°]", "O1, O10, O13 and O20": "3 Ti at 1.96 to 2.09 Å and 2 Ba at 2.80 to 3.14 Å", "O2 and O22": "4 Ti at 1.97 to 2.08 Å", "O3, O4, O9, O14, O19 and O21": "4 Ti at 2.02 to 2.13 Å and 1 Ba at 2.91 to 3.26 Å", "O5, O6, O17 and O18": "4 Ti at 2.05 to 2.22 Å and 1 Ba at 2.89 to 2.90 Å", "O7, O8, O11, O12, O15 and O16": "3 Ti at 1.91 to 2.12 Å and 1 Ba at 2.79 to 3.01 Å"}, "shortest_distances_of_other_pairs_Å": {"Ti–Ti": 2.77, "Ba–Ti": 3.41}, "lowest_mixture_of_other_formulas": [{"formula": "Ti2O3", "space_group": "Immm", "share_of_atoms": 0.721, "formation_energy_eV_per_atom": -3.146, "structure_is_from": "OQMD"}, {"formula": "BaTiO3", "space_group": "R3m", "share_of_atoms": 0.27, "formation_energy_eV_per_atom": -3.412, "structure_is_from": "the Materials Project"}, {"formula": "Ti", "share_of_atoms": 0.009}], "energy_above_that_mixture_meV_per_atom": -26}, "measured": ["Measured at an unlisted temperature, in space group Cmce: a = 11.671 Å, b = 10.061 Å and c = 14.120 Å (Kataoka et al., Journal of Solid State Chemistry, 2011; COD 1563122). The relaxed volume is 3.3% larger. The relaxed crystal is less symmetric than the measured one: its cell's shape differs by strains of up to 1.0%, and its atoms are displaced by up to 0.19 Å.", "Measured on Ba2Ti13O22 (Cmce): volume 11.20 Å³/atom (diffraction)."], "structure": {"cell": {"a": 7.821, "b": 14.127, "c": 7.827, "beta": 98.16}, "sites": [["Ba", "2a", 0.0784, 0, 0.0786], ["Ba", "2a", 0.4183, 0.826, 0.4208], ["Ti", "2a", 0.0094, 0.9139, 0.4899], ["Ti", "2a", 0.062, 0.2312, 0.3106], ["Ti", "2a", 0.0839, 0.749, 0.0792], ["Ti", "2a", 0.1803, 0.2634, 0.6845], ["Ti", "2a", 0.1818, 0.0663, 0.6803], ["Ti", "2a", 0.1908, 0.5938, 0.4406], ["Ti", "2a", 0.2539, 0.4142, 0.2514], ["Ti", "2a", 0.3108, 0.7617, 0.8124], ["Ti", "2a", 0.3133, 0.2335, 0.0462], ["Ti", "2a", 0.3193, 0.5653, 0.8133], ["Ti", "2a", 0.4144, 0.0769, 0.4168], ["Ti", "2a", 0.4464, 0.5948, 0.1909], ["Ti", "2a", 0.4877, 0.9122, 0.0107], ["O", "2a", 0.0309, 0.8381, 0.2769], ["O", "2a", 0.0369, 0.1631, 0.5359], ["O", "2a", 0.0379, 0.4944, 0.2917], ["O", "2a", 0.113, 0.3126, 0.0996], ["O", "2a", 0.1236, 0.6652, 0.8641], ["O", "2a", 0.1253, 0.1682, 0.878], ["O", "2a", 0.138, 0.8188, 0.6476], ["O", "2a", 0.149, 0.5089, 0.6418], ["O", "2a", 0.2084, 0.3355, 0.4575], ["O", "2a", 0.2303, 0.9911, 0.4686], ["O", "2a", 0.2539, 0.6701, 0.2518], ["O", "2a", 0.2564, 0.1533, 0.2595], ["O", "2a", 0.2675, 0.8363, 0.0279], ["O", "2a", 0.2972, 0.4933, 0.041], ["O", "2a", 0.3552, 0.01, 0.8548], ["O", "2a", 0.3613, 0.3218, 0.845], ["O", "2a", 0.3747, 0.6585, 0.6224], ["O", "2a", 0.3765, 0.1591, 0.6265], ["O", "2a", 0.4087, 0.513, 0.4049], ["O", "2a", 0.4631, 0.993, 0.23], ["O", "2a", 0.4653, 0.332, 0.2044], ["O", "2a", 0.4677, 0.6653, 0.9626]], "relaxed_in": "r²SCAN+U (U = 1.4 eV on Ti)", "before_relaxation": {"source": "a measured one from the Crystallography Open Database", "space_group": "Cmce", "cell": {"a": 11.671, "b": 10.061, "c": 14.12}, "sites": [["Ba", "8f", 0, 0.169, 0.4126], ["Ti", "4a", 0, 0, 0], ["Ti", "8d", 0.2598, 0, 0], ["Ti", "8f", 0, 0.1677, 0.6662], ["Ti", "16g", 0.1294, 0.0711, 0.176], ["Ti", "16g", 0.2481, 0.177, 0.6527], ["O", "8e", 0.25, 0.4753, 0.25], ["O", "8f", 0, 0.0045, 0.7496], ["O", "8f", 0, 0.1601, 0.0978], ["O", "16g", 0.121, 0.0963, 0.581], ["O", "16g", 0.1238, 0.0866, 0.9197], ["O", "16g", 0.1281, 0.2472, 0.2483], ["O", "16g", 0.2477, 0.1481, 0.0905]]}}, "notes_on_the_results": {"notes": ["The crystal's relaxation began in space group Cmce with 74 atoms in the primitive cell, and didn't keep that symmetry.", "Through its 12 O, each Ba shares faces with 1 Ba and 7 Ti, edges with 3 Ti, and corners with 14 Ti. Through its 6 O, each Ti shares faces with 0 to 2 Ba and 0 to 1 Ti, edges with 0 to 1 Ba and 4 to 6 Ti, and corners with 0 to 3 Ba and 4 to 7 Ti (Ti–O–Ti 116 to 176°).", "Another structure of this formula, one from the Materials Project in space group C2/m, lies 3 meV per atom above the crystal, which counts as a tie, and has nearly the same volume.", "The lowest calculated mixture of competing phases rests on the fitted energy of Ti, with which that metal's compounds are usually off by 0.1 eV for each of its atoms, and seldom by over 0.3. Alloys and other metal-rich compounds of Ti are left out in r²SCAN+U, and one of them might lower the mixture.", "Against the structure on which the magnetic orders were first compared, the lowest one's relaxation shifts atoms by up to 0.16 Å.", "Occupations of the d shells' natural orbitals, out of 1 for each spin, with U = 1.4 eV on Ti: Ti7, majority 0.92, 0.23, 0.19, 0.16, 0.14 and minority 0.21, 0.19, 0.13, 0.11, 0.09; Ti1, majority 0.86, 0.24, 0.20, 0.13, 0.12 and minority 0.23, 0.20, 0.15, 0.13, 0.11; Ti13, majority 0.87, 0.25, 0.20, 0.15, 0.13 and minority 0.23, 0.20, 0.14, 0.11 × 2; Ti3, majority 0.94, 0.24, 0.20, 0.16, 0.11 and minority 0.22, 0.19, 0.13, 0.10, 0.07. Other sites are left out.", "The electrons with a U may settle in several states, and this is the lowest that a search found in this cell. The orbitals with a U have less symmetry than the starting structure, and the atoms were free to follow.", "The band gap is indirect, from Γ to the zone-boundary point k = (0.5, 0, −0.5). The least direct gap lies at the zone-boundary point k = (0.5, 0, −0.5). Here k is in the reciprocal axes of the conventional cell."]}, "run_times": {"relaxation_and_ground_state": ["The learned potential PET-MAD, first guess at the structure, which DFT may not use (74 atoms): 18 s on 4 vCPUs (AMD EPYC).", "r²SCAN+U single point, 30 runs (spin-polarised): from 5.0 min (148 atoms, 24 k-points, light settings) to 7.7 h (148 atoms, 24 k-points) on 32 vCPUs, summing to 31 h.", "r²SCAN+U single point, 27 runs (74 atoms, spin-polarised): from 2.0 min (48 k-points, light settings) to 39 min (48 k-points) on 16 vCPUs (AMD EPYC), summing to 6.3 h.", "r²SCAN+U search for the lowest filling of the orbitals, 3 runs (74 atoms, 4 k-points, spin-polarised, light settings): 2.4 to 25 min each on 16 vCPUs (AMD EPYC), summing to 39 min.", "r²SCAN+U single point, 43 runs: from 27 s (74 atoms, 48 k-points, light settings) to 26 min (74 atoms, 48 k-points, spin-polarised, light settings) on 16 vCPUs, summing to 3.3 h.", "r²SCAN+U relaxation, 4 runs (74 atoms, spin-polarised): from 3.0 min (48 k-points, 8 steps) to 28 min (32 k-points, 13 steps) on 16 vCPUs (AMD EPYC), summing to 47 min.", "r²SCAN+U single point, with its SCF unconverged, 19 runs (74 atoms, 48 k-points, spin-polarised, light settings): 8.3 to 45 min each on 16 vCPUs (AMD EPYC), summing to 8.8 h.", "r²SCAN+U single point, with its SCF unconverged (148 atoms, 24 k-points, spin-polarised): 62 min on 32 vCPUs (AMD EPYC).", "r²SCAN+U relaxation, with its SCF unconverged, 3 runs (74 atoms, 32 k-points, spin-polarised): 20 to 36 min each on 16 vCPUs, summing to 82 min.", "r²SCAN+U relaxation, with its SCF unconverged, 2 runs (148 atoms, 15 k-points, spin-polarised): 35 to 81 min each on 32 vCPUs (AMD EPYC).", "r²SCAN+U relaxation, 3 runs (74 atoms, 32 k-points, spin-polarised): from 2.1 h (10 steps) to 2.9 h (11 steps) on 32 vCPUs (AMD EPYC), summing to 7.4 h.", "r²SCAN+U relaxation, out of memory (148 atoms, 15 k-points, spin-polarised): 25 s on 32 vCPUs (AMD EPYC).", "r²SCAN+U single point (74 atoms, 48 k-points, spin-polarised, light settings): 12 min on 32 vCPUs (Intel Xeon).", "r²SCAN+U single point, 61 runs: from 27 s (74 atoms, 8 k-points, spin-polarised, light settings) to 28 min (148 atoms, 12 k-points, spin-polarised, light settings) on 16 vCPUs (AMD EPYC), summing to 3.7 h.", "r²SCAN+U relaxation, 10 runs (spin-polarised): from 2.9 min (74 atoms, 48 k-points, 2 steps) to 34 min (148 atoms, 12 k-points, 17 steps) on 16 vCPUs (AMD EPYC), summing to 2.3 h.", "r²SCAN+U single point with band energies, 2 runs (74 atoms, 48 k-points, spin-polarised): 4.5 min (bands at 33 k-points) and 10 min (bands at 129 k-points) on 16 vCPUs (AMD EPYC).", "Together these used 1767 vCPU-hours."]}}